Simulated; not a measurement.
{"formula": "V9Sb7O32", "space_group": "P-1", "property": "effective masses", "method": {"name": "r²SCAN+U without spin–orbit coupling or phonons, as the bare bands' conductivity masses, averaged over each edge's carriers at 300 K", "program": "The DFT code and BoltzTraP2 26.3.1"}, "notes": ["A carrier's mass is the harmonic mean over directions.", "The distance to the next band is the least at one k-point, among the states within 0.1 eV of the edge.", "Spin–orbit coupling on its heavy atoms can change the masses markedly.", "The moments are held in their order, which a real crystal may have lost at 300 K. Another order, even of nearly the same energy, can halve or double a heavy mass.", "Values are capped at 50 mₑ. A heavier mass is only rough, and the interpolation's noise can make it far too light.", "These masses can depend strongly on the U, and with the same U two codes differed by a quarter in one of our tests. Real carriers in such a crystal may hop as small polarons, which are left out.", "The remaining notes are on the crystal's structure and ground state.", "In our tests on oxides, the gap in r²SCAN with a U missed measured ones by 0.5 eV on average, and was about as often too wide as too narrow.", "r²SCAN+U can choose the wrong magnetic order, or give one to a crystal that really has none."], "caution": "Some of these results are doubtful; see the notes after them.", "values": {"electron_mass_mₑ": 9.4, "electron_masses_by_direction_mₑ": {"along a": 3.2, "at 2° from b": "over 50", "at 2° from the normal to the ab plane": "over 50"}, "electron_density_of_states_mass_mₑ": 5.5, "effective_density_of_conduction_states_at_300_K_per_cm3": 3.2e+20, "distance_to_the_next_conduction_band_of_its_spin_eV": 0.01, "hole_mass_mₑ": 12, "hole_masses_by_direction_mₑ": {"at 2° from a": 4.7, "at 10° from c": 25, "at 10° from the normal to the ac plane": "over 50"}, "hole_density_of_states_mass_mₑ": 6.7, "effective_density_of_valence_states_at_300_K_per_cm3": 4.4e+20, "distance_to_the_next_valence_band_of_its_spin_eV": 0.01}, "structure": {"cell": {"a": 4.598, "b": 7.681, "c": 15.139, "alpha": 102.49, "beta": 90.28, "gamma": 89.75}, "sites": [["V", "1a", 0, 0, 0], ["V", "2i", -0.0063, 0.7501, 0.2492], ["V", "2i", 0.0075, 0.1253, 0.371], ["V", "2i", 0.4989, 0.5634, 0.6891], ["V", "2i", 0.4991, 0.6874, 0.0626], ["Sb", "1g", 0, 0.5, 0.5], ["Sb", "2i", -0.0007, 0.3794, 0.1229], ["Sb", "2i", 0.4994, 0.9433, 0.8127], ["Sb", "2i", 0.5017, 0.1863, 0.5666], ["O", "2i", 0.1905, 0.6352, 0.6112], ["O", "2i", 0.2021, 0.7573, 0.987], ["O", "2i", 0.189, 0.5118, 0.234], ["O", "2i", 0.1941, 0.8899, 0.3611], ["O", "2i", 0.1937, 0.017, 0.7394], ["O", "2i", 0.2117, 0.3894, 0.8658], ["O", "2i", 0.192, 0.1398, 0.1103], ["O", "2i", 0.2028, 0.2657, 0.4875], ["O", "2i", 0.3006, 0.822, 0.1695], ["O", "2i", 0.3057, 0.7055, 0.8033], ["O", "2i", 0.3076, 0.3242, 0.675], ["O", "2i", 0.3041, 0.9486, 0.5482], ["O", "2i", 0.3028, 0.5793, 0.4243], ["O", "2i", 0.3056, 0.4525, 0.047], ["O", "2i", 0.3104, 0.0788, 0.9259], ["O", "2i", 0.3084, 0.1982, 0.2959]], "relaxed_in": "r²SCAN+U (U = 1 eV on V)", "starting_structure": "a calculated one from the Alexandria database"}, "ground_state": {"method": "r²SCAN+U", "program": "dft", "energy_above_hull_meV_per_atom": 4, "magnetic_order": "antiferromagnetic"}, "notes_on_the_results": {"notes": ["Electrons: 3.19 mₑ along a, 180 at 2° from b and 970 at 2° from the normal to the ab plane, with a harmonic mean of 9.37. Their density-of-states mass, with all bands and valleys, is 5.47 mₑ. At the edge's own wavevector, the next band of its spin lies 0.09 eV higher. Among the states within 0.1 eV of the edge, that vertical distance falls to about 0.01 eV.", "Holes: 4.72 mₑ at 2° from a, 24.6 at 10° from c and 140 at 10° from the normal to the ac plane, with a harmonic mean of 11.6. Their density-of-states mass, with all bands and valleys, is 6.73 mₑ. At the edge's own wavevector, the next band of its spin lies 0.03 eV lower. Among the states within 0.1 eV of the edge, that vertical distance falls to about 0.01 eV.", "The gap of these bands, 0.32 eV, is well under HSE06's, 1.41, but HSE06 can overstate the gaps of such compounds, so either may be the nearer.", "The real crystal may be a metal, without these band edges.", "The magnetic cell is twice as large as the crystal's primitive cell. That folds the bands, so the next band can be the same one, brought from another wavevector."], "on_the_method": {"known_error": "We have no test on magnets or on bands as narrow as its electrons' and holes', whose masses depend strongly on the functional and the U, and whose real carriers often hop as small polarons."}}, "run_times": {"this_property": ["r²SCAN+U single point with band energies, 6 runs (96 atoms, 40 k-points, spin-polarised): from 2.9 min (bands at 36 k-points) to 11 min (bands at 160 k-points) on 16 vCPUs (AMD EPYC), summing to 51 min.", "BoltzTraP2, band interpolation and Boltzmann transport (96 atoms, 20 bands, 191 irreducible k-points): 3 s on 4 vCPUs (AMD EPYC).", "Together these used 14 vCPU-hours."]}}